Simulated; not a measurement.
{"material": "amorphous Ta₉₀Si₁₀ oxide", "nominal_atomic_percent": {"O": 71.01, "Si": 2.9, "Ta": 26.09}, "how_its_cells_were_made": "The learned potential PET-MAD-S 1.6 cooled 6 melts of about 100 atoms (starting temperature 4200 to 4500 K) at 92 to 98 K/ps, with its pressure corrected to DFT's, to 45% of their starting temperature, and then to 300 K in a few ps. VASP, in r²SCAN+rVV10 without spin, then relaxed each glass's atoms and volume at 0 K. Springs kept the hot anions from pairing. So fast a quench leaves more disorder than a real glass has, and the composition may really crystallise or unmix.", "cells": 6, "density": {"method": "The volume that VASP's r²SCAN+rVV10 gave after the learned potential's quench.", "known_error": "It was 4% from the measured density (root mean square) in 45 oxide glasses and dense films.", "g_per_cm3": 6.89}, "thermal_conductivity": {"method": "Calculated by the harmonic theory of Allen and Feldman, in r²SCAN+rVV10 without spin, by our plane-wave PAW DFT code. That relaxed each cell's atoms again at its volume, to 0.003 eV/Å, and found its force constants by perturbation theory, at 500 eV and Γ. They were interpolated to 4×4×4 wavevectors, with the long-ranged forces of the Born charges. A mode's diffusivity sums its couplings to the others by the heat flux, and we gave that sum's delta function a Gaussian's standard deviation of 1.1 to 1.2 meV, which is four spacings of the lower half of the modes. The modes have Bose–Einstein statistics, and the structure is frozen at every temperature. Anharmonicity, the long free paths of sound waves, any electrons' heat and a film's interfaces are left out.", "known_error": "It usually reads low, and it failed its check on films. For about 55 bulk oxide glasses at room temperature, it gave a median 0.8 of the measured value, and 0.65 to 1.1 for eight in ten. About a quarter of those were measured as diffusivities, which we multiplied by our own heat capacities. For 19 oxide and nitride films the median was 0.8 too, but that range was 0.5 to 1.6, and it predicted the changes between one laboratory's films no better than assuming none. In–Zn and In–Ga–Zn oxides read 0.45 to 0.75, and no oxide of Hf or Zr could be checked. Other temperatures are nearly unchecked, and the cold values can be much lower still, as Si₃N₄'s was at 100 K.", "numerical_tests": "In tests on three to fourteen oxide cells each, other k-points, a higher cutoff or HSE06 moved the value at 300 K by under 2%. Twice the atoms moved Al₂O₃'s by 2%, and SiO₂'s by −1 ± 8%. VASP's force constants, with our own sum, agreed within 3% in two cells.", "cautions": ["Some of these results are doubtful; see the notes after them."], "at_300_k_w_per_m_k": 0.661, "its_standard_error_over_the_cells": 0.009, "by_cell_at_300_k_w_per_m_k": {"1": 0.663, "2": 0.681, "3": 0.674, "4": 0.679, "5": 0.646, "6": 0.624}, "thermal_diffusivity_at_300_k_mm2_per_s": 0.315, "by_temperature_w_per_m_k": {"100 K": 0.357, "150 K": 0.473, "200 K": 0.555, "250 K": 0.616, "300 K": 0.661, "400 K": 0.723, "500 K": 0.76, "600 K": 0.784}, "notes_on_the_results": {"cautions": ["In cells 1 and 6, some interpolated modes away from Γ are imaginary, and are left out."]}}, "minimum_thermal_conductivity": {"method": "Cahill and Pohl's formula, for comparison, with the speeds of sound from Voigt's averages of VASP's r²SCAN+rVV10 elastic constants. For those a learned potential proposed how the ions follow a strain.", "known_error": "For about 75 oxides and nitrides, the value at 300 K was a median 1.0 times the measured one, and 0.7 to 1.6 for eight in ten. Such cells' Young's moduli average about a fifth under the measured ones, so the speeds are probably a tenth low.", "longitudinal_and_transverse_speeds_km_per_s": [3.99, 2.28], "at_300_k_w_per_m_k": 0.75, "at_high_temperature_w_per_m_k": 0.81}, "thermodynamics": {"method": "Our harmonic sums over the same r²SCAN+rVV10 modes of our DFT code, at constant volume.", "known_error": "They weren't checked against measurements. They leave out anharmonicity, expansion, the glass transition and the configurational entropy.", "heat_capacity_j_per_g_k": {"100 K": 0.132, "150 K": 0.193, "200 K": 0.24, "250 K": 0.277, "300 K": 0.305, "400 K": 0.343, "500 K": 0.366, "600 K": 0.38}, "vibrational_entropy_at_300_k_j_per_k_and_mole_of_atoms": 19.9, "zero_point_energy_mev_per_atom": 74.7}, "vibrations": {"method": "Our sums over the same harmonic r²SCAN+rVV10 modes and Allen–Feldman diffusivities of our DFT code, with the cells pooled. A participation ratio is 1 where all atoms share a mode's energy equally.", "known_error": "They weren't checked against measurements. In four cells of various glasses, VASP's wavenumbers agreed within about 5 cm⁻¹ (root mean square). So small a cell describes the lowest band poorly, and overstates a localised mode's participation ratio.", "columns": ["per cent of the modes", "their mean diffusivity in mm²/s", "per cent of the conductivity at 300 K", "their mean participation ratio at Γ", "per cent of the infrared intensity at Γ, by the Born charges of every cell"], "by_wavenumber_per_cm": {"0 to 100": [10.9, 0.537, 25.5, 0.26, 0.7], "100 to 200": [17.0, 0.354, 25.4, 0.36, 3.9], "200 to 300": [16.1, 0.298, 18.7, 0.39, 10.6], "300 to 400": [13.7, 0.273, 13.1, 0.36, 13.3], "400 to 500": [11.2, 0.174, 6.0, 0.24, 8.6], "500 to 600": [7.4, 0.139, 2.6, 0.15, 13.2], "600 to 700": [8.1, 0.208, 3.5, 0.19, 22.9], "700 to 800": [4.3, 0.28, 2.0, 0.18, 12.7], "800 to 900": [3.8, 0.376, 1.8, 0.21, 6.9], "900 to 1000": [4.4, 0.26, 1.1, 0.17, 4.1], "1000 to 1100": [2.9, 0.13, 0.3, 0.1, 2.8], "1100 to 1200": [0.1, 0.031, 0.0, 0.02, 0.2]}}, "dielectric_response": {"method": "Perturbation theory in r²SCAN+rVV10 by our DFT code, on a shifted 2×2×2 mesh, with the ions' part from the harmonic modes at Γ. One soft mode can dominate that part in a cell, so these are medians over every cell.", "known_error": "These weren't themselves checked against measurements. In 356 oxide cells both constants were a median 2% above those of a method in VASP, whose static constant erred by about 25% against measured oxides. That one was 1.6 to 1.8 times too high for five of nine films with much La or Zr, and only 0.4 to 0.6 of the four highest measured constants, those of Nb₂O₅, SrTa₂O₆, LaLuO₃ and a bismuth borate.", "electronic_dielectric_constant": 4.07, "static_dielectric_constant": 17.3, "mean_born_charges_e": {"O": -2.43, "Si": 4.17, "Ta": 6.15}}, "run_times": ["r²SCAN+rVV10 relaxation, perturbation theory with a field and Allen–Feldman sums in our DFT code, 6 runs (100 atoms): 545 to 734 s each on 16 vCPUs (AMD EPYC)."]}